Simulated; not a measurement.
{"formula": "Np2S3", "space_group": "Pnma", "property": "Mössbauer parameters", "of": {"nucleus": "237Np"}, "method": {"name": "r²SCAN", "program": "dft", "known_error": "In our tests its isomer shifts missed 6 measured ones by 6 mm/s on average, of a range of 92."}, "notes": ["The parameters are for atoms at rest. They are calculated with harder PAW data than usual. Velocities are for the γ ray of 59.54 keV. The coupling is eQVzz, for the ground level's tabulated quadrupole moment Q of +3886 mb (Stone, IAEA, INDC(NDS)-0833, 2021). A site's number counts its element's sites in the structure's order.", "The isomer shift is against NpAl₂, from the density at the nucleus by a straight line that is fitted to the measured shifts of 6 sites. So few sites, of which only one is in a metal, make the known error itself unsure. The one of Np(VI) was missed by 16 mm/s when it was left out of the fit. We haven't compared this nucleus's calculated couplings with measured ones.", "Spin–orbit coupling is left out, which can move the gradients at and beside Np. In our tests it moved some heavy elements' by next to nothing, and Bi's in Bi₂Se₃ by over half.", "The gradients are those of the magnetic state, whose order, uneven filling of the orbitals or slight distortion can give a site a gradient or an asymmetry that the structure's symmetry forbids.", "The remaining notes are on the crystal's structure and ground state.", "A partly filled 5f shell has several states in r²SCAN, and a calculation can end in one that is up to 0.1 eV per atom above the lowest, with another gap and another ranking of the magnetic orders.", "The ground state's moments on neptunium are the spins alone, without the orbital moments that spin–orbit coupling brings. The real moments on neptunium, and their order, may be quite different, or they may vanish.", "r²SCAN puts the filled 5f levels of neptunium too high and the empty ones too low, which can close a gap, and then makes its magnetic order unreliable.", "r²SCAN can give a metal moments that are too large, or that the real one lacks, and can choose the wrong order."], "caution": "The crystal's structure or ground state is in some doubt; see the notes after the results.", "values": {"sites": {"Np1": {"isomer_shift_mm_per_s": 22, "quadrupole_coupling_mm_per_s": null}, "Np2": {"isomer_shift_mm_per_s": 26, "quadrupole_coupling_mm_per_s": null}}, "mean_isomer_shift_mm_per_s": 24}, "structure": {"cell": {"a": 10.955, "b": 3.982, "c": 10.58}, "sites": [["Np", "4c", 0.0077, 0.25, 0.1863], ["Np", "4c", 0.192, 0.25, 0.5084], ["S", "4c", 0.1228, 0.25, 0.9467], ["S", "4c", 0.2713, 0.25, 0.2021], ["S", "4c", 0.4516, 0.25, 0.8715]], "relaxed_in": "r²SCAN", "starting_structure": "a calculated one from the Materials Project"}, "ground_state": {"method": "r²SCAN", "program": "dft", "energy_above_hull_meV_per_atom": 0, "magnetic_order": "ferromagnetic"}, "notes_on_the_results": {"notes": ["At Np1 the calculation gives a quadrupole coupling eQVzz of +20.61 mm/s, from Vzz = +10.5 along b and η = 0.55, with Vzz in 10²¹ V/m².", "At Np2 the calculation gives a quadrupole coupling eQVzz of −24.24 mm/s, from Vzz = −12.4 along b and η = 0.09, with Vzz in 10²¹ V/m².", "No quadrupole coupling is given as a value, since the f shell may be partly filled, and this calculation can't be relied on for which of its orbitals are filled.", "No hyperfine field is given, since at Np it usually comes mostly from the 5f electrons' orbital moment, which needs spin–orbit coupling.", "The remaining notes are on the crystal's structure and ground state.", "Learned potentials relaxed some other structures of this formula and put them higher, and DFT didn't calculate them, so one may still be lower.", "The ground state's bands, in r²SCAN, touch or overlap only slightly, and that functional can close a real gap.", "Spin–orbit coupling takes the ground state's density of states at the Fermi level from 0.04 to 0.19 per eV per atom."]}, "run_times": {"this_property": ["r²SCAN single point with electric field gradients, 2 runs (20 atoms, spin-polarised, 800 eV cutoff): 13 min (216 k-points) and 29 min (384 k-points) on 16 vCPUs (AMD EPYC)."]}}